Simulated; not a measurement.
{"step": "Sc(MeCp)2* → Sc(cyclo[C(CH2)CHCHCHCH])(MeCp)* + H*", "abbreviations": {"MeCp": "methylcyclopentadienyl, C6H7"}, "face": "ScSi(010)", "about": "Part of a network of reactions for the thermal atomic layer deposition of ScSi on itself. The slab was cut from the crystal at rev-vdW-DF2's lattice (a = 3.975, b = 9.870, c = 3.658 Å), and is 7.6 Å thick, with its lowest 50% of atoms held and Sc and Si outermost. In rev-vdW-DF2 it had the lowest surface energy of 26 endings of 9 low-index faces that aren't polar, each in its smallest cell, at chemical potentials midway between those of the film's equilibria with its two neighbouring solids. In rev-vdW-DF2's tests of this slab with Cl, CO and an adatom, a finer k-mesh than the energies' moved an energy of adsorption by up to 0.01 eV (0.6%), a wider cell (where the site was the same) by 0.007 eV (0.3%), and more held layers by 0.02 eV (1.1%), where the percentages are of those energies' mean size. Its low work function can bring the program's warning of density in the vacuum, but 7.5 Å more vacuum moved the energies of HN(CH₃)₂, CH₃ and Br by at most 0.001 eV (0.1% of their binding).", "method": "Plane-wave PAW DFT in our DFT code. rev-vdW-DF2 made the structures and vibrations, from starts that learned potentials proposed, and r²SCAN+rVV10, optB88-vdW and RPBE are single points on those structures. optB88-vdW is close kin to rev-vdW-DF2, so their agreement shows little, and RPBE has no dispersion, so it binds large fragments too weakly. A star marks what is adsorbed. Each fragment is alone in its cell on a clean face, where a film that grows is crowded and rough. Energies are electronic, with no zero-point energy unless they say so. The slab is Sc44Si44, with its lowest 44 atoms held, in a cell of 1.60 nm² by 27.5 Å, with a dipole correction. Its k-mesh is 2×2 shifted for structures and 2×2 shifted for energies, which are extrapolated from a Gaussian smearing of 0.2 eV. Each energy had a search for lower electronic states. rev-vdW-DF2's also tested for a magnet, and the other methods have spin only where it found one. Wavenumbers are with the slab held still, so by the reduced mass the stretch of a bond to one of its atoms is too low, by up to about half where that atom is much the lighter. Reactants and products are each at their lowest found, and apart, from runs that aren't among those timed here. Atoms count as bonded within 1.22 times the sum of their covalent radii plus 0.1 Å, and hollows of different stacking aren't told apart.", "search": "The learned potential PET-MAD began 18 scans and 40 guesses with the bonds half made, and refined the lowest, which it also tried at 24 other places. Another learned potential climbed from 32 copies of the lowest tops. DFT tried 3 of the lowest paths, and a lower one may exist. Moves between sites and conformers are taken to be faster than the step. One calculator jumped between all these structures, which is the likely cause of any warning on its trajectory's energy.", "known_errors": ["Against 15 barriers of small molecules on Ru, Rh, Ir and NiAl, derived from measurements (three are those of functionals that match molecular beams, one of them RPBE), the mean absolute error was 0.41 eV (46% of the mean size) in rev-vdW-DF2, 0.50 (55%) in r²SCAN+rVV10, 0.35 (39%) in optB88-vdW and 0.16 (18%) in RPBE. On average rev-vdW-DF2 put the 7 from the gas 0.56 eV (77%) too low, the 5 splittings on the surface 0.29 eV (31%) too low and the 3 recombinations 0.28 eV (22%) too high. In rev-vdW-DF2, 29 differences between them of over 0.2 eV (0.87 on average) were 58% off, and 86% had the right sign. So rev-vdW-DF2 missed our pass mark (0.2 eV and 25%, with differences under 50% off and 85% right in sign). RPBE met it. Trends between faces are barely tested. No measured case had a halogen, a precursor or a large ligand, or was on Mo or a silicide.", "In all 26 whole reactions that were checked against tabulated enthalpies (of metal halides, carbonyls and RuO₄), all four methods put the way from the gaseous precursor to the film too far uphill, by a mean 1.6 to 1.9 eV a molecule (47% to 57% of the mean size). Their spread doesn't show this error, and how it's shared among the steps is unknown.", "A random 162 steps were searched again on PET-MAD alone, about three times as hard and from another seed. In rev-vdW-DF2 its top was over 0.1 eV lower (about 14% of a typical barrier) in 24, and that much higher in 11. Only 10 of the lower ones were converged saddles that lead to the products, and those were at most 0.5 eV lower.", "As a test of the program alone, VASP made r²SCAN+rVV10 single points on the same structures for 1099 steps of smaller fragments without spin. Its barriers differed from our DFT code's by a mean 0.004 eV (0.6% of their mean size), and by at most 0.03."], "outcome": "The top is a saddle that was converged on DFT's forces, with a negative curvature along its mode. DFT relaxations from its two sides gave the structures before and after it. Those could stop at 0.05 eV/Å, so either may be a shelf and no true minimum.", "top_above_the_reactants_eV": {"rev-vdW-DF2": 1.14, "r²SCAN+rVV10": 1.19, "optB88-vdW": 1.13, "RPBE": 1.21, "range": "0.08 eV, 7% of their mean size (0.06 eV without RPBE)"}, "reaction_energy_eV": {"rev-vdW-DF2": 0.01, "r²SCAN+rVV10": -0.01, "optB88-vdW": -0.06, "RPBE": 0.23, "range": "0.29 eV, of values near zero (0.07 eV without RPBE)", "signs": "differ, but only by RPBE's"}, "rates": {"about": "By transition-state theory, at kT/h over the highest in free energy of the top and the two sides, with no tunnelling, diffusion or count of equivalent paths. Where two fragments meet, a constant is per site, and is to be multiplied by both coverages. The adsorbate's atoms vibrate harmonically on a rigid slab, with imaginary modes and those under 50 cm⁻¹ raised to that, which understates the entropy of what is loosely bound.", "°C": [200, 300, 400], "forward": {"rev-vdW-DF2_zero_point_change_to_the_top_eV": -0.1, "rev-vdW-DF2_prefactor_over_the_top_at_300_°C_per_s": "4.9e+12", "log10_rate_constant_per_s": {"rev-vdW-DF2": [1.5, 3.5, 4.9], "r²SCAN+rVV10": [1.0, 3.1, 4.6], "optB88-vdW": [1.7, 3.7, 5.1], "RPBE": [0.8, 2.9, 4.4], "range": [0.9, 0.8, 0.7], "range_without_RPBE": [0.7, 0.6, 0.5]}}, "backward": {"rev-vdW-DF2_zero_point_change_to_the_top_eV": 0.05, "rev-vdW-DF2_prefactor_over_the_top_at_300_°C_per_s": "3.5e+13", "log10_rate_constant_per_s": {"rev-vdW-DF2": [0.9, 3.1, 4.7], "r²SCAN+rVV10": [0.2, 2.6, 4.2], "optB88-vdW": [0.4, 2.7, 4.3], "RPBE": [2.5, 4.5, 5.8], "range": [2.3, 1.9, 1.6], "range_without_RPBE": [0.7, 0.5, 0.5]}}}, "in_rev-vdW-DF2": {"apart": {"Sc(MeCp)2*": "Sc to 4 Sc and 1 Si; C to 1 Sc (×4); H to 1 Sc (×4)", "Sc(cyclo[C(CH2)CHCHCHCH])(MeCp)*": "Sc to 4 Sc and 1 Si; C to 1 Sc (×7); H to 1 Sc", "H*": "H to 2 Sc"}, "along_the_path": {"before": {"eV_against_the_top_on_the_structures_mesh": -0.83, "parting_C15–H16_Å": 1.11, "bonded": "Sc to 3 Sc and 1 Si; C to 1 Sc (×4); H to 1 Sc (×3)"}, "top": {"eV_against_the_top_on_the_structures_mesh": 0.0, "parting_C15–H16_Å": 1.55, "bonded": "Sc to 3 Sc and 1 Si; C to 1 Sc (×3); H to 1 Sc (×3)"}, "after": {"eV_against_the_top_on_the_structures_mesh": -0.49, "parting_C15–H16_Å": 2.56, "bonded": "Sc to 2 Sc and 1 Si; C to 1 Sc (×3); H to 1 Sc (×3)"}}, "at_the_top": {"bonds_to_the_slab_Å": {"Sc1–Si(s)": [2.9], "Sc1–Sc(s)": [3.51, 3.53, 3.69], "C7–Sc(s)": [2.52], "H8–Sc(s)": [2.14], "H16–Sc(s)": [2.21], "C24–Sc(s)": [2.6], "C26–Sc(s)": [2.49], "H27–Sc(s)": [2.28]}, "own_bonds_Å": {"Sc1–C6": 2.69, "C2–C6": 1.5, "Sc1–C7": 2.67, "C6–C7": 1.43, "Sc1–C9": 2.58, "C7–C9": 1.44, "Sc1–C11": 2.49, "C9–C11": 1.41, "Sc1–C13": 2.54, "C6–C13": 1.41, "C11–C13": 1.43, "Sc1–C15": 2.55, "Sc1–H16": 1.98, "Sc1–C19": 2.28, "C15–C19": 1.44, "Sc1–C20": 2.43, "C19–C20": 1.44, "Sc1–C22": 2.66, "C20–C22": 1.41, "Sc1–C24": 2.71, "C22–C24": 1.41, "Sc1–C26": 2.49, "C19–C26": 1.45, "C24–C26": 1.43}, "bader_charge_e": -0.57, "bader_charges_e": {"Sc1": 1.48, "C2": 0.02, "C6": -0.08, "C7": -0.3, "C9": -0.2, "C11": -0.14, "C13": -0.14, "C15": -0.1, "C19": -0.12, "C20": -0.13, "C22": -0.1, "C24": -0.23, "C26": -0.33}, "work_function_eV": {"clean": 2.94, "with_it": 2.92}, "d_band_centre_of_the_bonded_atoms_when_clean_eV": 1.38, "largest_move_of_a_slab_atom_Å": 0.13, "wavenumbers_cm-1": "970i 33 53 64 74 107 109 113 120 133 143 191 201 230 232 302 308 327 338 353 418 567 583 593 609 624 638 655 668 708 760 785 803 822 822 851 868 898 902 939 945 954 956 1019 1029 1032 1043 1063 1064 1073 1087 1174 1220 1239 1248 1310 1333 1359 1372 1375 1395 1403 1414 1426 1434 1444 1458 1481 2823 2906 2930 2953 2989 2998 3004 3066 3069 3119 3124 3145 3155", "structure_Å": "Sc1 0.00 0.00 2.50; C2 2.12 2.91 3.55; H3 2.69 2.47 4.38; H4 2.12 4.01 3.70; H5 2.66 2.71 2.61; C6 0.72 2.38 3.51; C7 -0.26 2.66 2.50; H8 -0.26 3.61 1.93; C9 -1.50 2.05 2.92; H10 -2.47 2.23 2.45; C11 -1.27 1.38 4.13; H12 -2.00 0.84 4.72; C13 0.11 1.58 4.48; H14 0.60 1.21 5.38; C15 2.11 -1.01 3.51; H16 1.94 -0.20 2.20; H17 2.96 -1.53 3.06; H18 2.41 -0.36 4.34; C19 0.88 -1.76 3.64; C20 -0.24 -1.40 4.46; H21 -0.18 -0.89 5.42; C22 -1.43 -1.81 3.82; H23 -2.44 -1.67 4.19; C24 -1.09 -2.48 2.62; H25 -1.82 -3.02 2.01; C26 0.34 -2.47 2.50; H27 0.96 -3.12 1.87; Si(s) -0.11 0.08 -0.40; Sc(s) 2.53 -0.43 0.08; Sc(s) -0.39 -2.56 0.12; Sc(s) 0.22 2.73 0.03"}}, "notes": ["Whatever has over nine atoms other than H is in a wider cell than the rest. Each energy is taken against its own cell's clean slab."], "run_times": ["a search for a fragment's poses with the learned potential PET-MAD (115 atoms): 1,143 s on 16 vCPUs (Intel Xeon).", "a search for a step's saddles with the learned potential PET-MAD (115 atoms): 717 s on 16 vCPUs (AMD EPYC).", "rev-vdW-DF2 search for a saddle and its ends in our DFT code, with the learned potential PET-MAD choosing the steps, 2 runs (115 atoms): 1,117 to 1,359 s each on 16 vCPUs (AMD EPYC).", "rev-vdW-DF2 relaxation of a slab in our DFT code (88 atoms): 95 s on 16 vCPUs (Intel Xeon).", "rev-vdW-DF2 single point on a slab in our DFT code, with a search for lower electronic states, 3 runs (88 to 115 atoms): 34 to 355 s each on 16 vCPUs (AMD EPYC, Intel Xeon).", "r²SCAN+rVV10 single point on a slab in our DFT code, with a search for lower electronic states, 2 runs (88 to 115 atoms): 173 to 595 s each on 16 vCPUs (Intel Xeon).", "optB88-vdW single point on a slab in our DFT code, with a search for lower electronic states, 2 runs (88 to 115 atoms): 47 to 49 s each on 16 vCPUs (AMD EPYC).", "RPBE single point on a slab in our DFT code, with a search for lower electronic states, 2 runs (88 to 115 atoms): 48 to 85 s each on 16 vCPUs (Intel Xeon).", "searches for saddles and their ends with a learned potential, and not DFT (115 atoms): 26 s on one shared H100.", "rev-vdW-DF2 force constants of an adsorbate by finite differences in our DFT code, 5 runs (115 atoms): 895 to 4,252 s each on 16 vCPUs (AMD EPYC, Intel Xeon)."]}